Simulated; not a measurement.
{"formula": "BaSr6Ca2", "space_group": "C2/m", "property": "magnetic ground state among collinear orders", "method": {"name": "r²SCAN", "program": "dft", "known_error": "On metals with no moment on V to Ni or in an f shell in our tests, it told rightly whether a magnet has a net moment or is an antiferromagnet in 4 of 7, gave moments to 7 of 18 that have no magnetic order, and made weak magnets' moments several times too large. Its competing phases and elements may have used any of our builds. Put on one zero, their energies agreed within 0.13 meV per atom in nine of ten, but about one magnetic run in fifty ended in another state."}, "notes": ["The moments are spins alone, and a site's is that within a sphere whose radius is about 0.4 of its atom's shortest bond.", "A label such as Sr2 counts that element's sites, in the structure's order."], "caution": "Some of these results are doubtful; see the notes after them.", "structure": {"cell": {"a": 7.347, "b": 12.728, "c": 10.516, "beta": 90.19}, "sites": [["Ba", "2a", 0, 0, 0], ["Sr", "4g", 0, 0.3356, 0], ["Sr", "8j", 0.1691, 0.1659, 0.662], ["Ca", "4i", 0.3374, 0, 0.338]], "relaxed_in": "r²SCAN", "starting_structure": "a calculated one from the Alexandria database"}, "values": {"magnetic_order": "ferromagnetic", "kind_of_order_is_decided_in_this_method": false, "net_moment_μB_per_formula_unit": 0.73, "magnetisation_T": 0.017, "site_moments_μB": {"Ba": 0.04, "Sr2": 0.04}, "spin_polarisation_at_fermi_level_percent": -12, "list_of_orders": [{"order": "parallel spins", "energy_meV_per_magnetic_atom": 0}, {"order": "no moments", "energy_meV_per_magnetic_atom": 4.5}]}, "ground_state": {"method": "r²SCAN", "program": "dft", "energy_above_hull_meV_per_atom": 27}, "notes_on_the_results": {"notes": ["By their coarse meshes of k-points, the list's energies can be several meV off.", "The polarisation is averaged over about 0.1 eV, and is negative since it favours the minority spin.", "The magnetic order is undecided, since no order with opposed spins was tried. The values are for parallel spins. DFT often gives a metal weak moments that the real one lacks, so this one's may not be real.", "This is the lowest state found from two collinear starts. The list's distances and energies, per magnetic atom, are from rougher runs with fewer k-points, on the structure relaxed from parallel spins. With the two compared states relaxed and with the full k-points, the best other state lies 8.6 meV per magnetic atom higher. The atoms that count as magnetic here are all of the Ba, 2/3 of the Sr and all of the Ca."]}}